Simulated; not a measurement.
{"formula": "Cs2Pb2NpS6", "space_group": "C2/m", "property": "effective masses", "method": {"name": "r²SCAN+rVV10 without spin–orbit coupling or phonons, as the bare bands' conductivity masses, averaged over each edge's carriers at 300 K", "program": "The DFT code and BoltzTraP2 26.3.1", "known_error": "We have no test on magnets or on bands as narrow as its electrons', whose masses depend strongly on the functional, and whose real carriers often hop as small polarons."}, "notes": ["A carrier's mass is the harmonic mean over directions.", "The distance to the next band is the least at one k-point, among the states within 0.1 eV of the edge.", "The masses are averaged over magnetic domains.", "The moments are held in their order, which a real crystal may have lost at 300 K. Another order, even of nearly the same energy, can halve or double a heavy mass.", "Values are capped at 50 mₑ. A heavier mass is only rough, and the interpolation's noise can make it far too light.", "In reality an actinide's 5f bands are much changed by spin–orbit coupling and by correlation, which are left out, so the figures for any edge that is made of them are only a rough guide.", "The remaining notes are on the crystal's structure and ground state.", "A partly filled 5f shell has several states in r²SCAN, and a calculation can end in one that is up to 0.1 eV per atom above the lowest, with another gap and another ranking of the magnetic orders.", "The ground state's moments on neptunium are the spins alone, without the orbital moments that spin–orbit coupling brings. The real moments on neptunium, and their order, may be quite different, or they may vanish.", "r²SCAN puts the filled 5f levels of neptunium too high and the empty ones too low, so the real gap may be much wider than r²SCAN's.", "With spin–orbit coupling a gap in r²SCAN+rVV10 is usually too narrow, so it needn't be nearer the real one than the gap without.", "r²SCAN+rVV10 can choose the wrong magnetic order, or give one to a crystal that really has none."], "structure": {"cell": {"a": 7.241, "b": 12.339, "c": 8.391, "beta": 108.02}, "sites": [["Cs", "4g", 0, 0.1794, 0], ["Pb", "4h", 0, 0.3326, 0.5], ["Np", "2c", 0, 0, 0.5], ["S", "4i", 0.2237, 0, 0.3173], ["S", "8j", 0.2135, 0.1476, 0.6831]], "relaxed_in": "r²SCAN+rVV10", "starting_structure": "a calculated one from the Alexandria database"}, "values": {"electron_mass_mₑ": 6.6, "electron_masses_by_direction_mₑ": {"along b": 3.1, "along a": 8.1, "normal to the ab plane": "over 50"}, "electron_density_of_states_mass_mₑ": 8.6, "effective_density_of_conduction_states_at_300_K_per_cm3": 6.3e+20, "distance_to_the_next_conduction_band_of_its_spin_eV": 0.01, "hole_mass_mₑ": 1.2, "hole_masses_by_direction_mₑ": {"at 3° from a": 0.8, "along b": 0.85, "at 3° from the normal to the ab plane": 16}, "hole_density_of_states_mass_mₑ": 1.8, "effective_density_of_valence_states_at_300_K_per_cm3": 5.8e+19, "distance_to_the_next_valence_band_of_its_spin_eV": 0.08}, "ground_state": {"method": "r²SCAN+rVV10", "program": "dft", "energy_above_hull_meV_per_atom": 62, "magnetic_order": "antiferromagnetic"}, "notes_on_the_results": {"notes": ["Electrons: 3.11 mₑ along b, 8.05 along a and 160 normal to the ab plane, with a harmonic mean of 6.63. Their density-of-states mass, with all bands and valleys, is 8.59 mₑ. At the edge's own wavevector, the next band of its spin lies 0.11 eV higher. Among the states within 0.1 eV of the edge, that vertical distance falls to about 0.01 eV.", "The magnetic cell is twice as large as the crystal's primitive cell. That folds the bands, so the next band can be the same one, brought from another wavevector.", "The interpolation failed our checks on a uniform k-mesh of 90 points, so these masses are from one of 224, with any finer points near the band edges."]}, "run_times": {"this_property": ["r²SCAN+rVV10 single point with band energies, 12 runs (22 atoms, 64 k-points, spin-polarised): from 94 s (bands at 46 k-points) to 9.6 min (bands at 269 k-points) on 16 vCPUs, summing to 77 min.", "BoltzTraP2, band interpolation and Boltzmann transport, 2 runs (22 atoms, 24 bands): 9 s (574 irreducible k-points) and 31 s (1,625 irreducible k-points) on 4 vCPUs (AMD EPYC).", "Together these used 21 vCPU-hours."]}}